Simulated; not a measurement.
{"formula": "Ge", "space_group": "Fd-3m", "property": "the bulk modulus, at the volume where the RPA's energy is least", "method": {"name": "the RPA on the bulk modulus, starting from the crystal as relaxed in r²SCAN", "program": "VASP 6.6.1; our DFT code", "by_quantity": ["bulk modulus: RPA"], "in_general": "Exact exchange plus correlation in the random-phase approximation (RPA), on r²SCAN's orbitals, at five volumes, without vibrations. The ground state's own method gives the curve's shape. Against measurements listed by Goldzak et al. (2022) and Levämäki et al. (2014), it missed on average by 2% for seven simple insulators, 4% for ten nonmagnetic transition metals and 7% for five soft metals. r²SCAN missed by 3, 8 and 6%. VASP gives the exchange and correlation energies, or our DFT code for a soft metal, and in a check the other repeats them. Our own scripts choose the cells, combine and extrapolate the runs, and fit the curve.", "caveats": ["The error is judged from the energies' scatter and their changes with the settings, and from the error of the volume, on which a modulus depends steeply. It leaves out the RPA's own error."]}, "notes": ["VASP calculated the energy by the RPA, with exact exchange, on r²SCAN's orbitals, at 18.68, 19.64, 20.65, 21.70 and 22.82 Å³ per atom.", "The error is judged from the energies' scatter and their changes with the settings, and from the error of the volume, on which a modulus depends steeply. It leaves out the RPA's own error. The calculations went as far as 216 k-points."], "values": {"bulk_modulus_by_the_RPA_in_GPa": 80}, "structure": {"origin_choice": 2, "cell": {"a": 5.673}, "sites": [["Ge", "8a", 0.125, 0.125, 0.125]], "relaxed_in": "r²SCAN", "starting_structure": "a measured one from the Crystallography Open Database"}, "notes_on_the_results": {"notes": ["Bulk modulus by the RPA: 80 ± 8 GPa, at zero pressure and without vibrations. That is at 22.28 Å³ per atom, where its energy is least.", "From the same cells r²SCAN gives 72 GPa, at its own 22.82 Å³ per atom, and 80 at the RPA's volume. The two methods' own moduli differ by no more than the error, so this doesn't settle which is the larger.", "At those volumes the RPA's energy lies 198, 96, 32, 0 and 0 meV per atom above the lowest of them, and r²SCAN's figures are 246, 133, 57, 14 and 0.", "r²SCAN's curve is scaled and tilted to fit the RPA's energies, which scatter about it by 0.7 meV per atom. The symmetry is kept, so nothing here tests whether the crystal is stable."], "on_the_method": {"uncertainty_of_the_calculation": {"bulk modulus": "7.6 GPa"}}}, "run_times": {"this_calculation": ["Our DFT code, r²SCAN relaxation in a fixed cell, 8 runs (2 atoms, 9×9×9 k-mesh, 1 step): 2 to 3 s each on 4 vCPUs (Intel Xeon), summing to 21 s."]}}